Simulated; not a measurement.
{"formula": "Sr3Fe2O6", "space_group": "R-3c", "property": "electric field gradients and quadrupole couplings", "method": {"name": "r²SCAN+U (U = 2.5 eV on Fe)", "program": "dft", "known_error": "In our tests on 74 crystals, none a known magnet or with a U, 83 quadrupole couplings lay typically 10% from the measured ones, but small ones can be far off, and in four salts with nearly degenerate d orbitals Fe's Mössbauer splittings were mostly 1.6 to 3 times too large."}, "notes": ["The gradients are for atoms at rest. Vzz is the tensor's principal value of largest size. A coupling is the size of eQVzz/h, for the isotope's tabulated quadrupole moment Q (Stone, IAEA, INDC(NDS)-0833, 2021). A site's number counts its element's sites in the structure's order.", "The gradients are those of the magnetic state, whose order, uneven filling of the orbitals or slight distortion can give a site a gradient or an asymmetry that the structure's symmetry forbids. Where it makes a site's atoms differ, the largest is given. An NQR line leaves out the hyperfine field of that order, which would split it.", "The remaining notes are on the crystal's structure and ground state.", "In our tests on oxides, the gap in r²SCAN with a U missed measured ones by 0.5 eV on average, and was about as often too wide as too narrow.", "r²SCAN+U can choose the wrong magnetic order, or give one to a crystal that really has none."], "caution": "Some of these results are doubtful; see the notes after them.", "structure": {"cell": {"a": 9.694, "c": 10.841}, "sites": [["Sr", "18e", 0.3672, 0, 0.25], ["Fe", "6a", 0, 0, 0.25], ["Fe", "6b", 0, 0, 0], ["O", "36f", 0.0199, 0.17, 0.3807]], "relaxed_in": "r²SCAN+U (U = 2.5 eV on Fe)", "starting_structure": "a guess, made by putting other elements into another crystal's structure, and relaxing or resizing it with learned potentials"}, "values": {"sites": {"Sr": {"Vzz_1e21_V_per_m2": 5.37, "asymmetry": 0.69, "isotope": "87Sr", "quadrupole_coupling_size_MHz": 39.6, "highest_NQR_line_MHz": 6.33}, "Fe1": {"Vzz_1e21_V_per_m2": -5.76, "asymmetry": 0.0}, "Fe2": {"Vzz_1e21_V_per_m2": -2.89, "asymmetry": 0.0}, "O": {"Vzz_1e21_V_per_m2": 2.7, "asymmetry": 0.83, "Vzz_axis": "at 85° to its shortest bond (to Fe)", "isotope": "17O", "quadrupole_coupling_size_MHz": 1.67, "highest_NQR_line_MHz": 0.455}}}, "ground_state": {"method": "r²SCAN+U", "program": "dft", "energy_above_hull_meV_per_atom": 61, "magnetic_order": "antiferromagnetic"}, "notes_on_the_results": {"notes": ["By Löwdin's projections, O's p orbital along the axis of Vzz holds 1.66 electrons, and the two across it 1.71 each on average. These counts move charge from anions to cations, so they compare only between sites with like neighbours, and to about 0.03 electron. In our tests an imbalance of under 0.2 electron followed the gradient poorly.", "Where the asymmetry is near 1, Vzz's sign and axis say little.", "The remaining notes are on the crystal's structure and ground state.", "The crystal lies 61 meV per atom above another structure of this formula, one from the Materials Project in space group I4/mmm."]}, "run_times": {"this_property": ["r²SCAN+U single point with electric field gradients (44 atoms, 64 k-points, spin-polarised): 54 s on 16 vCPUs (AMD EPYC).", "r²SCAN+U single point (44 atoms, 64 k-points, spin-polarised): 70 s on 16 vCPUs (AMD EPYC).", "Together these used 33 vCPU-minutes."]}}